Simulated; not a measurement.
{"formula": "Zr6RuBr15", "space_group": "Im-3m", "property": "relaxed structure and formation energy", "method": {"name": "r²SCAN+rVV10", "program": "dft", "known_error": "On compounds with a large volume per atom in our tests, it missed measured formation enthalpies by 0.06 eV per atom and volumes by 1.7% on average. Its competing phases and elements may have used any of our builds. Put on one zero, their energies agreed within 0.13 meV per atom in nine of ten, but about one magnetic run in fifty ended in another state."}, "notes": ["A learned potential took the relaxation's first steps, and DFT finished it. No distortion of lower symmetry was looked for, except any that an order of spins or orbitals brings, so the crystal may be unstable against one.", "The hull is built from a list of measured and predicted phases of these elements, in the same method. Most of those were relaxed by a learned potential and then loosely by DFT, which in a few left the potential's cell as it was.", "In our tests the cohesive energies of 22 transition metals missed by 0.4 eV per atom on average, and a compound carries its elements' errors in proportion.", "The states at the Fermi level are averaged over about 0.1 eV.", "A label such as Br1 counts that element's sites, in the structure's order.", "Our list of phases has no other structure of this formula, so none was compared.", "Without a U, r²SCAN+rVV10 can turn an insulating oxide or halide with moments into a metal.", "r²SCAN+rVV10 can give a metal moments that are too large, or that the real one lacks, and can choose the wrong order."], "caution": "Some of these results are doubtful; see the notes after them.", "values": {"formation_energy_eV_per_atom": -1.51, "energy_above_hull_meV_per_atom": 0, "cohesive_energy_eV_per_atom": 4.46, "band_gap_eV": 0.0, "states_at_fermi_level_per_eV_per_atom": 0.45, "unenhanced_sommerfeld_coefficient_mJ_per_K2_per_mol_of_atoms": 1.07, "density_g_per_cm3": 4.93, "volume_Å3_per_atom": 28.27, "magnetic_order": "ferromagnetic", "kind_of_order_is_decided_in_this_method": false, "net_moment_μB_per_formula_unit": 0.98, "dimensions_of_bonding": 3, "is_polar": false, "nearest_neighbours_Å": {"Zr–Ru": 2.56, "Zr–Br": 2.7}, "neighbours": {"Zr": "1 Ru at 2.56 Å and 5 Br (4 at 2.70 and 1 at 2.81 Å)", "Ru": "6 Zr at 2.56 Å [octahedron]", "Br1": "2 Zr at 2.81 Å (180° apart)", "Br2": "2 Zr at 2.70 Å (84° apart)"}, "shortest_distances_of_other_pairs_Å": {"Zr–Zr": 3.63}, "lowest_mixture_of_other_formulas": [{"formula": "ZrBr3", "space_group": "Pmmn", "share_of_atoms": 0.909, "formation_energy_eV_per_atom": -1.587}, {"formula": "ZrRu", "space_group": "Pm-3m", "share_of_atoms": 0.091, "formation_energy_eV_per_atom": -0.714, "structure_is_from": "the Materials Project"}], "energy_above_that_mixture_meV_per_atom": -3}, "structure": {"cell": {"a": 10.754}, "sites": [["Zr", "12e", 0.2384, 0, 0], ["Ru", "2a", 0, 0, 0], ["Br", "6b", 0, 0.5, 0.5], ["Br", "24h", 0, 0.2505, 0.2505]], "relaxed_in": "r²SCAN+rVV10", "before_relaxation": {"source": "a guess, made by putting other elements into another crystal's structure, and relaxing or resizing it with learned potentials", "space_group": "Im-3m", "cell": {"a": 10.87}, "sites": [["Zr", "12e", 0.2352, 0, 0], ["Ru", "2a", 0, 0, 0], ["Br", "6b", 0, 0.5, 0.5], ["Br", "24h", 0, 0.2489, 0.2489]]}}, "notes_on_the_results": {"notes": ["Through its 5 Br, Zr shares corners with 5 Zr (Zr–Br–Zr 84 to 180°). That count leaves out Ru.", "The formation energy is relative to ω-Zr (lower in r²SCAN+rVV10 than its usual form), hcp Ru and solid Br₂.", "The relaxed crystal is itself among the listed phases, one built by analogy with a form of CoZr₆Cl₁₅.", "The magnetic order is undecided, since the lowest states are too close to rank with confidence.", "Its Fermi level lies about 0.2 eV below a gap of about 1.0 eV, with 1 hole between them for every 22 atoms."]}, "run_times": {"relaxation_and_ground_state": ["The learned potential PET-MAD, first guess at the structure, which DFT may not use (22 atoms): 12 s on 4 vCPUs (AMD EPYC).", "r²SCAN+rVV10 single point, 4 runs (22 atoms): from 19 s (32 k-points, light settings) to 32 s (32 k-points, spin-polarised, light settings) on 4 vCPUs (Intel Xeon), summing to 95 s.", "r²SCAN+rVV10 single point, 6 runs: from 14 s to 38 s (both of those: 22 atoms, 32 k-points, spin-polarised, light settings) on 16 vCPUs (Intel Xeon), summing to 2.4 min.", "r²SCAN+rVV10 relaxation (22 atoms, 4×4×4 k-mesh, spin-polarised, 5 steps): 19 s on 16 vCPUs (Intel Xeon).", "r²SCAN+rVV10 single point with band energies, 2 runs (22 atoms, 6×6×6 k-mesh, spin-polarised): 27 s (bands at 12 k-points) and 44 s (bands at 32 k-points) on 16 vCPUs (Intel Xeon).", "Together these used 69 vCPU-minutes."]}}